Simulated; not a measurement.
{"formula": "Ta5Nb4Mo", "space_group": "P4/mmm", "property": "optical response and colour of a metal", "method": {"name": "r²SCAN", "program": "dft", "known_error": "In our tests on 21 metals, its reflectance near 633 nm missed the measured one by 4 percentage points in the median, but by 19 to 28 in copper, TiN and AuAl₂, and in an earlier test by 38 in VN."}, "notes": ["The spectrum is that of independent particles, without local fields or spin–orbit coupling. The free electrons' damping isn't calculated, but taken as 0.1 eV. The transitions between bands are smeared by 0.1 eV, and their lifetimes, which would smooth peaks and dips, are left out.", "A reflectance is a flat surface's at normal incidence, and the colour is that of its mirror reflection in daylight. They and ε are means over polarisations. The film is free-standing and has that mean ε, and the sunlight is AM1.5G. The sphere is far smaller than the wavelength, and a value for a range is a mean over photon energy. The dip is the lowest clear local minimum from 390 to 750 nm, and its place is only rough.", "The lowest plasmon is taken as the first energy at which ε₁ rises through zero with an ε₂ under 2, or under 5 if that zero is sharp. The strongest peak of energy loss can lie far higher. Over 8 eV ε₁ often grazes zero, so the plasmon can be many eV wide, and another zero could have counted. Its energy hasn't been tested against measurement."], "structure": {"cell": {"a": 3.279, "c": 16.509}, "sites": [["Ta", "1a", 0, 0, 0], ["Ta", "2g", 0, 0, 0.2021], ["Ta", "2g", 0, 0, 0.4054], ["Nb", "2h", 0.5, 0.5, 0.1011], ["Nb", "2h", 0.5, 0.5, 0.3021], ["Mo", "1d", 0.5, 0.5, 0.5]], "relaxed_in": "r²SCAN", "starting_structure": "a calculated one from the Alexandria database"}, "values": {"unscreened_plasma_energy_of_free_electrons_eV": 7.69, "least_unscreened_plasma_energy_over_polarisations_eV": 6.55, "polarisation_of_plasmon_and_onset": "across c", "lowest_plasmon_eV": 14.04, "interband_onset_eV": null, "reflectance_percent": {"450 nm": 50, "550 nm": 47, "633 nm": 52, "650 nm": 54}, "permittivity_at_633_nm": {"ε1": -2.8, "ε2": 14}, "dip_in_reflectance": {"wavelength_nm": 550, "reflectance_percent": 47}, "interband_ε2": {"0.5 eV": 41, "0.75 eV": 14, "1 eV": 10, "1.25 eV": 10, "1.5 eV": 11, "2 eV": 13, "3 eV": 19, "5 eV": 21}, "plasmonic_quality_−ε1/ε2_at_633_nm": 0.2, "colour_CIELAB": {"L*": 75, "a*": 4, "b*": -2, "C*": 4}, "sunlight_absorbed_by_an_opaque_piece_percent": 33, "daylight_through_a_10_nm_film_percent": 29, "width_of_hyperbolic_range_eV": 0.0, "absorption_of_a_small_sphere_in_water_um2_per_um3": {"400 to 700 nm": 15, "700 to 1350 nm": 4.9}, "mean_interband_ε2_from_800_to_2500_nm": 14}, "ground_state": {"method": "r²SCAN", "program": "dft", "energy_above_hull_meV_per_atom": 20, "magnetic_order": "none"}, "notes_on_the_results": {"notes": ["The free electrons' plasma energy is 7.69 eV (8.2 across c and 6.5 along c). The plasmon is given for light polarised across c, where the crystal conducts best. That polarisation's ε₁ first rises through zero at 2.12 eV, but with an ε₂ of 14 that is too damped to count as a plasmon. The lowest zero that is sharp, or has little loss, is the plasmon at 14.04 eV.", "Up to 8 eV, the mean ε₂ of the transitions between bands has local peaks of 19 at 2.9 eV and 22 at 4.9 eV. For light polarised across c, the ε₂ of the transitions between bands is already over 1 at 0.3 eV, the lowest energy that is looked at, so no onset is given. A clear window, in which it stays under 1 just above the plasmon, is looked for only where the plasmon lies under 5 eV.", "At 633 nm, depending on the polarisation, it reflects 53% across c and 50% along c, a contrast of 3 points.", "Between 0.5 and 5 eV, a small sphere of it in water absorbs with its most prominent peak at 4.24 eV, where its cross-section for each volume is 27 μm² per μm³ and ε is 1.7 + 14i for the polarisation that absorbs most. The sphere's plasmon needs ε₁ near −3.5 and a small ε₂.", "From 3.21 eV to 3.36 eV, ε₁ is negative for one polarisation and positive for another, and that is the widest of several such stretches. But to count as hyperbolic it has to be larger in size than ε₂ in both, and no such range is 0.05 eV wide. Within that stretch it comes nearest at 3.31 eV, where ε is −0.18 + 17i across c and 0.20 + 17i along c."]}, "run_times": {"this_property": ["r²SCAN single point with independent-particle optics (10 atoms, 507 k-points, 173 bands, k·p interpolation between the k-points): 2.2 min on 4 vCPUs (AMD EPYC)."]}}